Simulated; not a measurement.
{"title": "Selective deposition: the packing of a layer of butanal on hydroxylated monoclinic ZrO₂(-111), with 4.5 bridging OH per nm²", "series": [{"series": "Selective deposition: a layer of butanal on each surface", "what_changes": "the surface"}, {"series": "Selective deposition: a layer of each inhibitor on hydroxylated monoclinic ZrO₂(-111), with 4.5 bridging OH per nm²", "what_changes": "the inhibitor"}], "layer": "a layer of C₄H₉O from butanal, held by C–O and O–Zr bonds, in place of some of the face's H", "equation": "butanal + H* → C₄H₉O*", "notation": "A star marks what is bound to the surface.", "method": {"slab": "The slab was cut from the bulk crystal, with 3 trilayers, of which the lowest is held. Water was split on it, at places that were sought with the learned potential PET-MAD and ranked in r²SCAN+rVV10. Its back has the same ending, which is held too. For this record DFT relaxed all but the 45 held atoms of the slab's 126 (Zr₃₆H₁₂O₇₈), in a periodic cell of 11.97 by 12.18 Å at 114° (1.33 nm²) that is 30 Å high.", "dft": "Plane-wave PAW DFT, with a cutoff of 540 eV (around which the plane waves fade out), the Γ point alone, Gaussian smearing of 0.01 eV and a dipole correction. Each gas is one molecule in a box, at the same cutoff. Structures were converged on r²SCAN+rVV10's own forces, nearly always to 0.04 eV/Å, and to 0.1 unless a doubt says otherwise, by our optimiser, in which a learned potential only chooses the next point. Each energy is then a single point with a search for lower electronic states, magnetic ones included. The values in HSE06-D3(BJ), optB88-vdW, rev-vdW-DF2 and ωB97M-V are such single points on r²SCAN+rVV10's structures, and not those methods' own minima or saddles.", "form": "Its form is the product of a first reaction on the clean face: addition of the face's O–H across its C=O bond. Our rule on r²SCAN+rVV10's rates picked it as the likeliest to last, of the forms that were calculated.", "search": "Molecules were added one at a time, from 405 starts in all, which the potential PET-MAD (PET-MAD-S 1.6, learned from r²SCAN without spin), with D3(BJ) added, relaxed and ranked. In that search each took the lowest site that was left, and the earlier ones kept theirs, though DFT may have preferred other sites at each coverage. The best were also annealed from 450 K with a second learned potential. At each listed coverage DFT took a few steps from the best few of each search, and relaxed the lowest. A lower packing may exist."}, "known_errors": ["This method's transition states missed our check against measurements: r²SCAN+rVV10 put 18 of 19, mostly of small molecules on silicon and metals, lower against the gas than experiments do, and was off by 0.38 eV on average (76% of their mean size, or 3.7 decades in a rate at 250 °C), and rev-vdW-DF2 by 0.30 eV (59%). A second check judged r²SCAN+rVV10's mean errors by pass marks that we fixed beforehand. Its measurements are mostly of small molecules, and its desorptions mostly of weakly bound ones, near 200 K. The 55 free-energy barriers to desorption from metals were 22% off, mostly too high, which passes, but is no better than guessing one value for all (rev-vdW-DF2 was 30% off, mostly too low, and misses). Without Au and Ag r²SCAN+rVV10's error is 32%, which would miss. The 31 on bare oxides and graphite were 18% off, which passes (rev-vdW-DF2 was 29% off, and misses). The 20 prefactors of desorption were 1.5 decades off, mostly too high, which only just passes, but is no better than guessing one value for all. The 16 free-energy barriers to a first reaction on metals were 26% off, mostly too low, which misses (rev-vdW-DF2 was 26% off, mostly too low, and misses). The 14 free-energy barriers to a layer's decomposition on metals were 51% off, mostly too high, which misses, and is no better than guessing one value for all (rev-vdW-DF2 was 50% off, and misses). The worst was four times too high, in a perfect layer that left its fragments no free site, and 3 more layers gave no value. The 10 chances that a precursor reacts at a collision were 4.2 decades off, too high in 8, which misses, and is no better than guessing one value for all (rev-vdW-DF2 was 4.0 decades off, too high in 8, and misses). About half of those references are our estimates from the dose that saturates a face, whereas the calculation is for its best site. The 12 chances that H₂ or CH₄ reacts at a collision with a metal were 1.6 decades off, too high in 12, which passes (rev-vdW-DF2 was 1.0 decades off, too high in 10, and passes). The 43 full layers' densities were 27% off, which misses. On metals the outcome was right for 42 of 43 molecules that react on heating, and 18 of 27 that leave whole, which misses. Another 5 of its slowest cases hadn't ended. No rate was checked for a precursor of Mo, Ru or Hf, on a native oxide, or for any precursor on a layer.", "Of 30 random early layers that were searched again, twice as hard and from another seed, 28 (nine on conductors) were compared in r²SCAN+rVV10, as the other two had since been given another form. The full layer's count changed in 10 (36%), by one molecule in seven and by two in three, so its density is rough. At the same coverage the mean energy of adding moved by 0.05 eV on average (4% of its mean size), either way. The first molecule's moved by over 0.1 eV in five, and by 0.69 eV (32%) at most.", "Every OH bridges two Zr, whereas half of those on the like face of HfO₂ are terminal, so the two differ in their sites as well as their cation.", "Every molecule takes one form, that of the first on the clean face, and counts only if it lies about as close to the face as that. Later reactions, such as further bonds to the face or cross-links, are left out, as are the barriers to adding each molecule. The cell holds a whole number of molecules, so the density comes in steps of 0.75 per nm². A real layer has disorder and gaps that so small a cell can't show.", "Energies are electronic ones, extrapolated to no smearing, with no zero-point, thermal or entropy terms and no spin–orbit coupling. They hold for this slab and coverage, and the slab's size wasn't varied for this case.", "These are calculated steps on ideal slabs, and no forecast of whether or where a film grows, even where the methods agree. A rule that we built on such steps called 22 of 50 published cases of selective deposition rightly (44%), where always saying “no selectivity” gets 25."], "coverages": {"about": "An energy of adding is the equation's, for each molecule that was added since the row before, and is negative where that is favourable. Heights are those of each molecule's top atom above the clean face's four highest heavy atoms. The hidden share and the widest opening (a circle's diameter) are of the molecules' van der Waals spheres, seen from straight above. The spacing is the mean distance to the nearest molecule's foot. Charges are Bader's, for each molecule's largest fragment. All but the energies are r²SCAN+rVV10's.", "in_order": [{"molecules": 0, "per_nm2": 0.0, "protons_on_the_face": {"O–H": 6}, "dipole_e_Å": -0.01, "levels_from_the_vacuum_eV": {"highest_filled": -6.53, "lowest_empty": -2.09}}, {"molecules": 1, "per_nm2": 0.8, "energy_of_adding_eV": {"r²SCAN+rVV10": -1.51, "rev-vdW-DF2": -1.33, "optB88-vdW": -1.41, "HSE06-D3(BJ)": -1.58, "ωB97M-V": -1.5}, "bonds_to_the_face": {"C–O": {"for_each_molecule": 1.0, "mean_Å": 1.37}, "O–Zr": {"for_each_molecule": 1.0, "mean_Å": 2.34}}, "hydrogen_bonds": {"its O–H to the face's O": {"for_each_molecule": 1.0, "mean_Å": 1.93}}, "heights_Å": [5.2], "spacing_Å": 12.0, "hidden_share": 0.2, "widest_opening_Å": 8.7, "charge_e": 0.57, "protons_on_the_face": {"O–H": 5}, "dipole_e_Å": 0.1, "levels_from_the_vacuum_eV": {"highest_filled": -6.25, "lowest_empty": -1.98}}, {"molecules": 2, "per_nm2": 1.5, "bonds_to_the_face": {"C–O": {"for_each_molecule": 1.0, "mean_Å": 1.36}, "O–Zr": {"for_each_molecule": 1.0, "mean_Å": 2.35}}, "hydrogen_bonds": {"its O–H to the face's O": {"for_each_molecule": 1.0, "mean_Å": 2.0}}, "heights_Å": [3.2, 4.3], "spacing_Å": 4.2, "hidden_share": 0.43, "widest_opening_Å": 6.3, "charge_e": 0.57, "protons_on_the_face": {"O–H": 4}, "dipole_e_Å": 0.25, "levels_from_the_vacuum_eV": {"highest_filled": -5.84, "lowest_empty": -1.75}}, {"molecules": 3, "per_nm2": 2.3, "bonds_to_the_face": {"C–O": {"for_each_molecule": 1.0, "mean_Å": 1.36}, "O–Zr": {"for_each_molecule": 1.0, "mean_Å": 2.37}}, "hydrogen_bonds": {"its O–H to the face's O": {"for_each_molecule": 1.0, "mean_Å": 1.96}}, "heights_Å": [3.9, 4.2, 4.7], "spacing_Å": 4.5, "hidden_share": 0.65, "widest_opening_Å": 4.0, "charge_e": 0.57, "protons_on_the_face": {"O–H": 3}, "dipole_e_Å": 0.34, "levels_from_the_vacuum_eV": {"highest_filled": -5.87, "lowest_empty": -1.64}}, {"molecules": 4, "per_nm2": 3.0, "is": "the full layer", "bonds_to_the_face": {"C–O": {"for_each_molecule": 1.0, "mean_Å": 1.37}, "O–Zr": {"for_each_molecule": 1.0, "mean_Å": 2.34}, "C–Zr": {"for_each_molecule": 0.2, "mean_Å": 2.83}}, "hydrogen_bonds": {"its O–H to the face's O": {"for_each_molecule": 1.0, "mean_Å": 2.06}}, "heights_Å": [3.5, 4.1, 4.4, 4.8], "spacing_Å": 4.7, "hidden_share": 0.84, "widest_opening_Å": 2.4, "charge_e": 0.57, "protons_on_the_face": {"O–H": 2}, "dipole_e_Å": 0.44, "levels_from_the_vacuum_eV": {"highest_filled": -5.8, "lowest_empty": -1.5}}, {"molecules": 5, "per_nm2": 3.8, "is": "one more than the full layer", "bonds_to_the_face": {"C–O": {"for_each_molecule": 1.0, "mean_Å": 1.37}, "O–Zr": {"for_each_molecule": 0.8, "mean_Å": 2.35}, "C–Zr": {"for_each_molecule": 0.2, "mean_Å": 2.83}}, "hydrogen_bonds": {"its O–H to the face's O": {"for_each_molecule": 0.4, "mean_Å": 1.98}}, "heights_Å": [3.8, 4.1, 4.6, 5.1, 5.5], "spacing_Å": 3.9, "hidden_share": 0.91, "widest_opening_Å": 1.6, "charge_e": 0.57, "protons_on_the_face": {"O–H": 1}, "dipole_e_Å": 0.43, "levels_from_the_vacuum_eV": {"highest_filled": -5.78, "lowest_empty": -1.5}}]}, "full_layer": {"criterion": "By our own criterion the layer is full once further molecules would each gain over 0.5 eV less than the first, on average. That is the least limit that we use.", "molecules": 4, "per_nm2": 3.0, "count_by_each_method_among_the_listed_coverages": {"r²SCAN+rVV10": 4, "rev-vdW-DF2": 4, "optB88-vdW": 4, "HSE06-D3(BJ)": 4, "ωB97M-V": 4}}, "values": [{"quantity": "the energy of adding the first molecule", "eV": {"r²SCAN+rVV10": -1.51, "rev-vdW-DF2": -1.33, "optB88-vdW": -1.41, "HSE06-D3(BJ)": -1.58, "ωB97M-V": -1.5}, "agreement": "The slab's 5 methods with dispersion agree on the sign, and span 0.25 eV, or 17% of r²SCAN+rVV10's value."}, {"quantity": "the mean energy of adding a molecule, up to the full layer", "eV": {"r²SCAN+rVV10": -1.47, "rev-vdW-DF2": -1.28, "optB88-vdW": -1.41, "HSE06-D3(BJ)": -1.57, "ωB97M-V": -1.51}, "agreement": "The slab's 5 methods with dispersion agree on the sign, and span 0.29 eV, or 20% of r²SCAN+rVV10's value."}], "structure": {"about": "The full layer as r²SCAN+rVV10 relaxed it, in Å, without the hydrogens on carbon. The vacuum lies along +z.", "cell_in_the_plane": [[11.97, 0.0], [-4.98, 11.11]], "molecules": ["H 3.86 8.21 16.80; C 1.25 8.53 19.93; C 1.91 8.20 18.60; C 2.62 6.84 18.63; C 3.16 6.40 17.29; O 4.25 7.32 16.89", "H 5.90 4.68 16.35; C 8.07 2.08 19.75; C 7.29 1.21 18.78; C 6.22 1.98 18.02; C 6.77 3.12 17.19; O 5.62 3.76 16.56", "H -1.95 11.63 16.99; C -2.72 7.01 18.60; C -3.42 8.31 18.98; C -2.61 9.57 18.68; C -2.28 9.66 17.20; O -1.41 10.83 16.92", "H -2.06 2.73 17.02; C -1.29 -0.54 18.70; C -0.96 0.39 17.54; C -0.07 1.56 17.97; C -0.01 2.77 17.05; O -1.35 3.40 16.96"], "atoms_of_the_face_that_they_are_bonded_to": "Zr 4.57 3.32 14.46; Zr -1.27 3.64 14.68; Zr 5.06 7.32 14.71; Zr -0.58 11.02 14.72; O 0.39 2.55 15.76; O -3.39 9.72 16.42; O 7.73 2.70 16.30; O 2.19 6.38 16.34"}, "run_times": ["search for a layer's packing with the learned potential PET-MAD and D3(BJ), 7 runs (140 to 224 atoms): 3 to 556 s each on 32 vCPUs (AMD EPYC).", "r²SCAN+rVV10 relaxation, with the learned potential PET-MAD choosing the steps, 3 runs (126 to 165 atoms): 24 to 146 s each on 16 vCPUs (AMD EPYC).", "r²SCAN+rVV10 single point, with a search for lower electronic states, 9 runs (126 to 204 atoms): 88 to 200 s each on 16 vCPUs (AMD EPYC).", "anneals by molecular dynamics, and relaxations with a learned potential, and not DFT, 6 runs (139 to 204 atoms): 136 to 159 s each on one shared H100.", "r²SCAN+rVV10 start of a relaxation, with the learned potential PET-MAD choosing the steps, 30 runs (139 to 204 atoms): 43 to 209 s each on 16 vCPUs (AMD EPYC, Intel Xeon).", "r²SCAN+rVV10 relaxation of a molecule in the DFT code, with the learned potential PET-MAD choosing the steps (13 atoms): 26 s on 8 vCPUs (AMD EPYC).", "r²SCAN+rVV10 single point of a molecule in the DFT code, with a search for lower electronic states (13 atoms): 25 s on 8 vCPUs (AMD EPYC).", "search for a layer's weakest molecule with the learned potential PET-MAD and D3(BJ) (182 atoms): 91 s on 16 vCPUs (AMD EPYC).", "rev-vdW-DF2 single point, with a search for lower electronic states, 6 runs (126 to 191 atoms): 48 to 201 s each on 16 vCPUs (AMD EPYC, Intel Xeon).", "optB88-vdW single point, with a search for lower electronic states, 6 runs (126 to 191 atoms): 42 to 165 s each on 16 vCPUs (AMD EPYC, Intel Xeon).", "HSE06-D3(BJ) single point, with a search for lower electronic states (126 atoms): 17 s on one H200.", "ωB97M-V single point, with a search for lower electronic states (126 atoms): 49 s on one H200.", "HSE06-D3(BJ) single point, with a search for lower electronic states, 5 runs (139 to 191 atoms): 21 to 25 s each on one H100.", "ωB97M-V single point, with a search for lower electronic states, 5 runs (139 to 191 atoms): 55 to 60 s each on one H100.", "rev-vdW-DF2 single point of a molecule in the DFT code, with a search for lower electronic states (13 atoms): 36 s on 8 vCPUs (AMD EPYC).", "optB88-vdW single point of a molecule in the DFT code, with a search for lower electronic states (13 atoms): 39 s on 8 vCPUs (AMD EPYC).", "HSE06-D3(BJ) single point of a molecule in the DFT code, with a search for lower electronic states (13 atoms): 35 s on 8 vCPUs (Intel Xeon).", "ωB97M-V single point of a molecule in the DFT code, with a search for lower electronic states (13 atoms): 126 s on 8 vCPUs (AMD EPYC)."]}